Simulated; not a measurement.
{"formula": "In", "space_group": "I4/mmm", "property": "dilute substitutional solute", "of": {"solute": "La"}, "method": {"name": "r²SCAN supercell, relaxed in a fixed cell and corrected for its strain", "program": "dft", "known_error": "In pure non-magnetic metals, plain r²SCAN missed 22 measured heats of solution by 0.13 eV on average and up to 0.5, 32 changes of volume by 0.6 Å³ and up to 3.8, with transition metals' the worst, and 18 bindings with a vacancy by 0.07 eV and up to 0.2, and all three heats at saturation were 0.3 to 0.7 eV too high."}, "notes": ["One atom of La took the place of one of In in a supercell of 48 atoms that repeats every 9.3 Å, and the atoms were relaxed in the fixed cell.", "No site between the atoms was calculated. Each relaxation kept its starting symmetry, so a lower form with less would have been missed. Zero-point motion and the entropy of vibrations are left out."], "structure": {"cell": {"a": 3.286, "c": 4.872}, "sites": [["In", "2a", 0, 0, 0]], "relaxed_in": "r²SCAN", "starting_structure": "a measured one from the Crystallography Open Database"}, "values": {"replaces": "In", "heat_of_solution_from_its_element_eV": -1.92, "heat_of_solution_at_saturation_eV": 0.56, "change_of_volume_Å3_per_solute_atom": 6.4, "strongest_binding_with_a_neighbouring_vacancy_eV": null}, "ground_state": {"method": "r²SCAN", "program": "dft", "energy_above_hull_meV_per_atom": 0, "magnetic_order": "none"}, "notes_on_the_results": {"notes": ["With a vacancy of In at 3.29 Å, a check fails. Of the 24 atoms over 5.7 Å away, it moves 12 by more than the 0.5 Å that is allowed. The largest such move is In's 1.46 Å, so the supercell may be too small for it, or the crystal unstable. With the atom put back, the supercell doesn't return to the crystal's state, but stays 0.22 eV above it. So any figure below for the binding energy is only as calculated, and doesn't count as a value.", "Its heat of solution is −1.92 eV, counted from double hcp La (space group P6_3/mmc), so dissolving it gives off heat. At saturation the heat is 0.56 eV, with a chemical potential, counted from the element at 0 K, of −2.47 eV for La, in equilibrium with solid LaIn₆ (structure by analogy). That heat depends on how stable solid LaIn₆ really is, for which only a predicted structure was used. The higher that is, the less dissolves.", "Relaxing moves the nearest atoms: 12 In by 0.07 Å outwards on average. By the cell's stress and the host's bulk modulus, each atom of La would swell the crystal by 6.4 Å³, or 24% of a mean atom's volume. No moment was put on the solute.", "Its binding energy with a vacancy of In at 3.29 Å is 0.11 eV, so they attract. There the La moves 0.29 Å towards the empty site. With other neighbours it is −0.22 eV for In at 3.37 Å. Each is counted from the solute and the vacancy in cells of their own, with every cell corrected for its strain."]}, "run_times": {"this_property": ["Choice of a supercell: 3 s on 16 vCPUs (Intel Xeon).", "r²SCAN single point, 3 runs (1 atom, 6,144 k-points): 31 to 36 s each on 4 vCPUs (AMD EPYC), summing to 1.7 min.", "r²SCAN single point, 6 runs (128 k-points): from 45 s to 3.6 min (both of those: 47 atoms) on 16 vCPUs, summing to 12 min.", "r²SCAN relaxation in a fixed cell, 8 runs (18 k-points): from 25 s (48 atoms, 5 steps) to 2.4 min (48 atoms, 16 steps) on 16 vCPUs (AMD EPYC), summing to 9.4 min.", "Together these used 5.9 vCPU-hours.", "Its runs, timed or not, include those on the perfect crystal, but not any shared ones behind its elements' energies and its competing phases."]}}